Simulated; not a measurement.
{"formula": "Ti2GeC", "space_group": "P6_3/mmc", "property": "the elastic constants, and the bulk, shear and Young's moduli", "method": {"name": "small strains, starting from the crystal as relaxed in r²SCAN", "program": "our DFT code", "run_in": "r²SCAN", "as_run": ["Our DFT code strained the relaxed crystal, in r²SCAN."], "in_general": "The cell is strained slightly along each independent direction, its atoms are relaxed, and the elastic constants are read from the stresses, in the ground state's own method and magnetic order. The moduli are Hill's means for a dense polycrystal at 0 K. They say how a perfect crystal gives at first, and nothing of when it yields or breaks. Our DFT code, VASP or ABINIT gives the forces and stresses, and our own scripts fit the constants to them. Outside our DFT code they also relax the atoms, and they correct VASP's stress for its cutoff."}, "notes": ["Our DFT code strained the relaxed crystal, in r²SCAN."], "structure": {"cell": {"a": 3.084, "c": 12.912}, "sites": [["Ti", "4f", "1/3", "2/3", 0.5893], ["Ge", "2c", "1/3", "2/3", 0.25], ["C", "2a", 0, 0, 0]], "relaxed_in": "r²SCAN", "starting_structure": "a calculated one from the Materials Project"}, "values": {"bulk_modulus_in_GPa": 166, "shear_modulus_in_GPa": 114, "Young's_modulus_in_GPa": 279}, "notes_on_the_results": {"notes": ["Elastic constants in GPa (atoms relaxed under strains of about 2%, x along a and y in the plane of a and b): C₁₁ = 305, C₁₂ = 82.6, C₁₃ = 102, C₃₃ = 315, C₄₄ = 125.", "A polycrystal, by Hill's mean: bulk modulus 166 GPa, shear modulus 114 GPa, Young's modulus 279 GPa, Poisson's ratio 0.22."]}, "run_times": {"this_calculation": ["Our DFT code, r²SCAN relaxation in a fixed cell for the elastic constants, 4 runs (8 atoms, 2,904 k-points): from 14 s (3 steps) to 69 s (5 steps) on 16 vCPUs (AMD EPYC), summing to 2.7 min."]}}